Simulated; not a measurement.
{"formula": "ZnSi64", "space_group": "P-43m", "property": "Bader charges", "method": {"name": "r²SCAN, with Bader's analysis of the density", "program": "our DFT code", "known_error": "In our tests on over 100 crystals, our DFT code's and VASP's mean charges of an element differed by 0.01 e in the median, and by about 0.3 e at most, in perchlorates, where our DFT code's match a calculation with all the electrons."}, "notes": ["Sites are numbered by element in the order of the structure's list, and are given only where an element's atoms differ by 0.05 e or more.", "A Bader charge is not an oxidation state: in a salt it's usually smaller, and in an alloy it also counts how the atoms share the space.", "Our own script averages the atoms' charges, and gives any maximum of the density on a bond between two like atoms of a non-metal or metalloid to those atoms."], "caution": "The crystal's structure or ground state is in some doubt; see the notes after the results.", "values": {"mean_charges_e": {"Zn": 0.18, "Si": 0.0}, "charges_of_unlike_sites_e": {"Si1": -0.06, "Si2": -0.03, "Si3": 0.0, "Si4": 0.0, "Si5": -0.06, "Si6": 0.02, "Si7": 0.01, "Si8": 0.02, "Si9": 0.01}, "mean_basin_volumes_Å3": {"Zn": 13.3, "Si": 20.1}}, "structure": {"cell": {"a": 10.915}, "sites": [["Zn", "1a", 0, 0, 0], ["Si", "4e", 0.1297, 0.1297, 0.1297], ["Si", "4e", 0.2545, 0.2545, 0.2545], ["Si", "4e", 0.625, 0.625, 0.625], ["Si", "4e", 0.75, 0.75, 0.75], ["Si", "6f", 0.2529, 0, 0], ["Si", "6g", 0.2501, 0.5, 0.5], ["Si", "12h", 0.2503, 0.5, 0], ["Si", "12i", 0.1255, 0.1255, 0.624], ["Si", "12i", 0.3762, 0.3762, 0.1247]], "relaxed_in": "r²SCAN", "starting_structure": "a calculated one from the Open Quantum Materials Database"}, "ground_state": {"method": "r²SCAN", "program": "our DFT code", "energy_above_hull_meV_per_atom": 39, "magnetic_order": "none"}, "notes_on_the_results": {"notes": ["The remaining notes are on the crystal's structure and ground state.", "In r²SCAN, a gap as narrow as this crystal's is often half the real one, or less."]}, "run_times": {"this_property": ["Our DFT code, r²SCAN single point with Bader charges (65 atoms, 256 k-points): 72 s on 16 vCPUs (AMD EPYC)."]}}